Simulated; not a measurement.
{"formula": "EuAuSb", "space_group": "P6_3/mmc", "property": "relaxed structure and ground state", "method": {"name": "r²SCAN+D3", "program": "dft", "in_general": "The crystal is relaxed with density functional theory in a plane-wave PAW code, using r²SCAN+D3, with spin. That is r²SCAN, a meta-GGA functional, with the D3(BJ) correction for dispersion forces. DFT starts from a learned potential's guess (PET-MAD or PET-OMat) where that lies near the starting structure, and from the starting structure too where the guess goes far. A few collinear magnetic orders are tried wherever a moment survives, and the relaxation keeps the starting symmetry unless such an order lowers it. All this is at 0 K, for perfectly ordered crystals, without zero-point energy, spin–orbit coupling or a Hubbard U. D3 adds an attraction between pairs of atoms, whose strength goes by their elements and their numbers of neighbours. It is used with Becke–Johnson damping and without its three-body term. D4 has one, but its pair terms differ too, since they depend on charges and have other fitted numbers. In the binding between layers, chains or molecules, that difference outweighed the triples in about half of 38 crystals that we compared. For some elements the pairs' strength can change abruptly with the number of neighbours, which put steps of up to 75 meV per atom in the energies of their measured crystals as we scaled the cells. Such steps turned up with Cr, Mn, Fe, Co, Ni, Ge, Mo, Tc, Ru, Pd, In, Sn, W, Re, Tl and Pb, though seldom with some of them.", "caveats": ["r²SCAN can make the volume of a compound of divalent Eu 5% too small. It also binds trivalent Eu too weakly, by about 0.6 eV for each Eu atom beyond its usual error, in our test against measurement."]}, "notes": ["r²SCAN can make the volume of a compound of divalent Eu 5% too small. It also binds trivalent Eu too weakly, by about 0.6 eV for each Eu atom beyond its usual error, in our test against measurement."], "caution": "Some of these results are doubtful; see the notes after them.", "structure": {"cell": {"a": 4.679, "c": 8.292}, "sites": [["Eu", "2a", 0, 0, 0], ["Au", "2c", "1/3", "2/3", 0.25], ["Sb", "2d", "1/3", "2/3", 0.75]], "relaxed_in": "r²SCAN+D3", "starting_structure": "a measured one from the Crystallography Open Database", "before_relaxation": {"space_group": "P6_3/mmc", "cell": {"a": 4.669, "c": 8.486}, "sites": [["Eu", "2a", 0, 0, 0], ["Au", "2c", "1/3", "2/3", 0.25], ["Sb", "2d", "1/3", "2/3", 0.75]]}}, "values": {"volume_Å3_per_atom": 26.2, "density_g_per_cm3": 9.94, "formation_energy_eV_per_atom": -0.998, "band_gap_eV": 0.0, "magnetic_order": "ferromagnetic", "net_spin_moment_μB_per_formula_unit": 6.99, "largest_atomic_spin_moment_μB": 6.89}, "measured": ["Measured at an unlisted temperature: a = 4.669 Å and c = 8.486 Å (Zeitschrift für Naturforschung B 36, 1193, 1981; COD 7209387). The relaxed volume is 1.9% smaller."], "notes_on_the_results": {"notes": ["Relaxed EuAuSb: space group P6_3/mmc, 6 atoms in the primitive cell, 26.20 Å³ per atom, 9.94 g/cm³", "Neighbours: Eu has 6 Au at 3.41 Å and 6 Sb at 3.41 Å. Au has 3 Sb at 2.70 Å and 6 Eu at 3.41 Å. Sb has 3 Au at 2.70 Å and 6 Eu at 3.41 Å.", "Formation energy: −0.998 eV per atom, from distorted bcc Eu (space group Cmme, antiferromagnetic in r²SCAN+D3), fcc Au (space group Fm-3m) and rhombohedral Sb (space group R-3m).", "Magnetism: ferromagnetic, with a net moment of 6.99 μB per formula unit (μ₀M = 1.037 T). The moments within atomic spheres, whose radii are about 0.4 of each atom's shortest bond and so grow with it, are Eu 6.89, Sb −0.04 μB.", "This is the lowest state found from six collinear starts. On the structure relaxed from parallel spins, rougher runs with fewer k-points give the states these energies in meV per Eu, by the share of Eu–Eu pairs that are opposed: parallel, 0; half at 4.15 Å and none at 4.68 Å, +5.6; none at 4.15 Å and 2/3 at 4.68 Å, +7.9; half at 4.15 Å and 2/3 at 4.68 Å, +9.3; all at 4.15 Å and none at 4.68 Å, +9.4. With the full k-points, and relaxed only where that promised a gain, the best other state of short period lies 8.3 meV per Eu higher. An order that turns over less often, as with two layers up and two down, or unevenly, as with one spin in four, lies closer to parallel spins, at +5.4 meV per Eu with the full k-points, but isn't counted as the best other state. The list leaves out further states, from +10.5 up.", "Band gap (r²SCAN+D3): none, as the valence and conduction bands overlap, by at least 0.61 eV. The density of states at the Fermi level, averaged over about 0.1 eV, is 0.13 per eV per atom. Its spin polarisation is 80%, in favour of the majority spin. But r²SCAN puts europium's filled 4f states too high, which often closes a gap, and makes what is said of the two spins unreliable. The electrons here nearly fill whole bands, so the real crystal may well be a semiconductor."], "on_the_method": {"caveats": ["The density of states at the Fermi level, averaged over about 0.1 eV, is 0.13 per eV per atom. Its spin polarisation is 80%, in favour of the majority spin. But r²SCAN puts europium's filled 4f states too high, which often closes a gap, and makes what is said of the two spins unreliable."]}}, "run_times": {"this_calculation": ["r²SCAN+D3 single point, 8 runs (spin-polarised): from 7 s (6 atoms, 75 k-points) to 33 s (12 atoms, 192 k-points, light settings) on 4 vCPUs (AMD EPYC), summing to 2.4 min.", "r²SCAN+D3 single point, 5 runs (12 atoms, spin-polarised): from 18 s (160 k-points, light settings) to 35 s (256 k-points, light settings) on 16 vCPUs (Intel Xeon), summing to 2.2 min.", "r²SCAN+D3 relaxation (6 atoms, 320 k-points, spin-polarised, 5 steps): 13 s on 16 vCPUs (AMD EPYC).", "r²SCAN+D3 single point with band energies, 2 runs (6 atoms, 648 k-points, spin-polarised): 32 s (bands at 128 k-points) and 32 s (bands at 384 k-points) on 16 vCPUs (Intel Xeon).", "r²SCAN+D3 single point with band energies, 2 runs (6 atoms, 648 k-points, spin-polarised): 25 s (bands at 26 k-points) and 25 s (bands at 21 k-points) on 4 vCPUs (AMD EPYC).", "s-dftd3, D3 dispersion energies at several volumes (6 atoms): 1 s on 4 vCPUs (AMD EPYC).", "Together these used 70 vCPU-minutes."]}}